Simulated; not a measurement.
{"formula": "YMg9Zn2", "space_group": "I4_1/amd", "property": "electric field gradients and quadrupole couplings", "method": {"name": "r²SCAN", "program": "dft", "known_error": "In our tests on 74 crystals, 83 quadrupole couplings of various elements lay typically 10% from the measured ones, and within 25% four times in five, though small ones can be far off."}, "notes": ["The gradients are for atoms at rest. Vzz is the tensor's principal value of largest size. A coupling is the size of eQVzz/h, for the isotope's tabulated quadrupole moment Q (Stone, IAEA, INDC(NDS)-0833, 2021). A site's number counts its element's sites in the structure's order."], "caution": "Some of these results are doubtful; see the notes after them.", "structure": {"origin_choice": 2, "cell": {"a": 11.827, "c": 7.472}, "sites": [["Y", "4a", 0, 0.75, 0.125], ["Mg", "4b", 0, 0.25, 0.375], ["Mg", "32i", 0.1219, 0.0525, 0.1822], ["Zn", "8d", 0, 0, 0.5]], "relaxed_in": "r²SCAN", "starting_structure": "a calculated one from the Alexandria database"}, "values": {"sites": {"Y": {"Vzz_1e21_V_per_m2": -1.32, "asymmetry": 0.0}, "Mg1": {"Vzz_1e21_V_per_m2": -0.16, "asymmetry": 0.0, "isotope": "25Mg", "quadrupole_coupling_size_MHz": 0.776, "highest_NQR_line_MHz": 0.233}, "Mg2": {"Vzz_1e21_V_per_m2": -0.33, "asymmetry": 0.98, "isotope": "25Mg", "quadrupole_coupling_size_MHz": 1.57, "highest_NQR_line_MHz": 0.416}, "Zn": {"Vzz_1e21_V_per_m2": 2.44, "asymmetry": 0.78, "Vzz_axis": "at 56° to its shortest bond (to Mg)", "isotope": "67Zn", "quadrupole_coupling_size_MHz": 7.21, "highest_NQR_line_MHz": 1.98}}}, "ground_state": {"method": "r²SCAN", "program": "dft", "energy_above_hull_meV_per_atom": 59, "magnetic_order": "none"}, "notes_on_the_results": {"notes": ["At Y, Mg1 and Mg2, a coarser mesh of k-points may change the gradient by up to a quarter, or by 0.04 × 10²¹ V/m² where it is small.", "Where the asymmetry is near 1, Vzz's sign and axis say little."]}, "run_times": {"this_property": ["r²SCAN single point with electric field gradients, 2 runs (24 atoms): 14 s (180 k-points) and 19 s (360 k-points) on 16 vCPUs (Intel Xeon)."]}}